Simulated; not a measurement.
{"title": "A matched pair for the selective deposition of Mo: MoCl₅, with SiMe(NMe₂)₃ as the inhibitor, on Mo(110) and on Si₃N₄", "precursor": "MoCl₅ [molybdenum pentachloride]", "inhibitor": "SiMe(NMe₂)₃ [tris(dimethylamino)(methyl)silane]", "series": ["Selective deposition: MoCl₅ [molybdenum pentachloride], after each inhibitor, on two surfaces. The first is bare Mo(110), and the second is amorphous Si₃N₄ with 4.3 NH₂ and 4.3 NH per nm²"], "method": "Plane-wave PAW DFT, on periodic slabs. Learned potentials quenched any glass and proposed the poses and paths, and r²SCAN+rVV10 refined the lowest, so it gives the structures, bond lengths and charges. The other functionals' energies are single points on those structures, with hybrids only where the slab has a gap. A lower pose or path may exist, and only a few sorts of first reaction were searched. On a layer those were up to three sorts at what is left of the surface, and one attack on the inhibitor.", "known_errors": "Such calculations failed our test of whether they predict a measured selectivity. A kinetic rule, which we fixed beforehand, turned their energies into a call of growth on one surface, on the other, or with no selectivity. It was right for 22 of 50 published cases (44%), where always saying “no selectivity” is right for 25. Of the 25 selective cases it got 6 and had 3 backwards, and it called 9 of the other 25 selective. Where all the functionals agreed it was right for 19 of 38. On 24 further cases it got 11, as does that same guess. This tests the slabs, the energies and that rule together, and says nothing of any one energy's accuracy. The simpler comparisons of rates that are given here weren't tested themselves, and neither they nor the methods' agreement should be read as a forecast of whether or where a film grows. Each surface is one small, ideal patch, which is taken to stay as it is. A rate is that of the most reactive site that was found, however scarce, so a face with few such sites can seem as reactive as one with many. Steps, grain boundaries, dirt, later reactions, the precursor's decomposition in the gas and the growth of nuclei are left out, so a ratio of first steps' rates isn't a film's selectivity. This method's transition states missed our check against measurements: r²SCAN+rVV10 put 18 of 19, mostly of small molecules on silicon and metals, lower against the gas than experiments do, and was off by 0.38 eV on average (76% of their mean size, or 3.7 decades in a rate at 250 °C), and rev-vdW-DF2 by 0.30 eV (59%). A second check judged r²SCAN+rVV10's mean errors by pass marks that we fixed beforehand. Its measurements are mostly of small molecules, and its desorptions mostly of weakly bound ones, near 200 K. The 55 free-energy barriers to desorption from metals were 22% off, mostly too high, which passes, but is no better than guessing one value for all (rev-vdW-DF2 was 30% off, mostly too low, and misses). Without Au and Ag r²SCAN+rVV10's error is 32%, which would miss. The 31 on bare oxides and graphite were 18% off, which passes (rev-vdW-DF2 was 29% off, and misses). The 20 prefactors of desorption were 1.5 decades off, mostly too high, which only just passes, but is no better than guessing one value for all. The 16 free-energy barriers to a first reaction on metals were 26% off, mostly too low, which misses (rev-vdW-DF2 was 26% off, mostly too low, and misses). The 14 free-energy barriers to a layer's decomposition on metals were 51% off, mostly too high, which misses, and is no better than guessing one value for all (rev-vdW-DF2 was 50% off, and misses). The worst was four times too high, in a perfect layer that left its fragments no free site, and 3 more layers gave no value. The 10 chances that a precursor reacts at a collision were 4.2 decades off, too high in 8, which misses, and is no better than guessing one value for all (rev-vdW-DF2 was 4.0 decades off, too high in 8, and misses). About half of those references are our estimates from the dose that saturates a face, whereas the calculation is for its best site. The 12 chances that H₂ or CH₄ reacts at a collision with a metal were 1.6 decades off, too high in 12, which passes (rev-vdW-DF2 was 1.0 decades off, too high in 10, and passes). The 43 full layers' densities were 27% off, which misses. On metals the outcome was right for 42 of 43 molecules that react on heating, and 18 of 27 that leave whole, which misses. Another 5 of its slowest cases hadn't ended. No rate was checked for a precursor of Mo, Ru or Hf, on a native oxide, or for any precursor on a layer. The Si₃N₄ slab isn't in its lowest form. The values here count from the slab as it was prepared, unless they say otherwise.", "definitions": "Energies are electronic ones, in eV, with no zero-point term. A binding energy, a top and a reaction energy count from the surface and the molecule apart, and are negative where they lie lower. A reaction's top is its highest saddle, or what stands in for one, and its products may lie higher still. Its barrier is that top above the whole molecule's bound state, as it's given. No barrier was searched between that state and the gas or a path's start, so the desorption barrier is taken as the binding's size. A reaction's values are those of the site where its path was followed, and its product may lie lower at another. A table of the fastest reaction's rates takes each method's own fastest at each temperature. But on a layer each reaction's way in from the gas was followed too, and gives the top where it's the harder step. A layer's loss counts from the intact layer, with any co-reactant apart. It's that of one of the better-held molecules, so a weaker one may go sooner, and the last ones later. A method that has no value for it is given r²SCAN+rVV10's in the fates. Those and the uptakes are a freshly dosed layer's, before any co-reactant. A star marks what is bound to the surface, and ·H a molecule or ligand that has taken up a hydrogen.", "rates": {"about": "Rates are by transition-state theory, from each named method's energies on r²SCAN+rVV10's structures, with a value for each temperature. The spread is the range of the methods' logarithms. rev-vdW-DF2 and optB88-vdW are close kin, so their agreement shows little. Gases are ideal, with their translation, rigid rotation, symmetry number and spin. Calculated vibrations are r²SCAN+rVV10's harmonic ones, of the whole molecule and of the surface's light atoms that it engages. A small imaginary one counts as real, and any under 50 cm⁻¹ is raised to that. Vibrations from the clean face are r²SCAN+rVV10's harmonic ones for the same sort of state without the inhibitor, so they leave out any entropy that crowding takes. Estimated vibrations come from a rule of ours, which turns a gas's rigid motions into soft vibrations and is fitted to calculated ones, so their prefactors are only typical ones. On 919 calculated states, most of them outside that fit, it misses the free energy's thermal part by 12% on average (about 13-fold in a rate at 280 °C), and by far more with bulky ligands, so it's shifted to match a like calculated state where there is one. Every site is taken to cover 0.2 nm², to match the calculated one, to ignore its neighbours and to trap each molecule that strikes it while it's empty. Desorption follows from that by detailed balance. “At once” marks a constant over kT/h, about 10¹³ s⁻¹, where this theory fails and no spread is given. A reaction's rate is how fast an unreacted site is converted for good, if that were its only reaction. A product can fall back until its by-product leaves, or until a further step uses it up, which is assumed to take a second. Only the time that a site spends unreacted is counted, so a rate can exceed that step's. A reaction with no barrier, whose product lies below the bound molecule, is taken straight from the gas, with no wait as that molecule, so its rate is an upper limit. An H atom that splits off an arriving molecule on a metal is assumed not to return. The rate includes the wait for a molecule, so it can't exceed the collisions, and methods that all reach that limit may still differ on the barrier. Tunnelling, other conformers and a weakly bound molecule's free gliding are left out, so the spread isn't the whole error. These are single steps on an ideal face, and not rates of growth.", "celsius": [250, 400, 550], "pressures_Pa": {"inhibitor": 100}}, "surfaces": {"Mo(110)": {"is": "bare Mo(110)", "work_function_eV": {"r²SCAN+rVV10": 4.74}}, "Si₃N₄": {"is": "amorphous Si₃N₄ with 4.3 NH₂ and 4.3 NH per nm²", "note": "This is one patch of 1.2 nm² of one glass, whose sites differ from each other and from other patches'. Its top has tetrahedra that share an edge, which may be unusually reactive.", "slab's_band_edges_from_the_vacuum_eV": {"r²SCAN+rVV10": {"highest_filled": -4.53, "lowest_empty": -0.76}, "HSE06-D3(BJ)": {"highest_filled": -5.15, "lowest_empty": -0.75}}}}, "precursor_on_the_clean_surfaces": {"Mo(110)": {"cell": "1.12 nm², 64 atoms before the gas, 3×3 k-points and 510 eV", "doubts": ["Some of these results are doubtful; see the notes after them."], "whole_molecule": {"held_by": "4 bonds between its Mo and the face's Mo and 8 bonds between its Cl and the face's Mo", "shortest_distances_Å": {"its Mo to the face's Mo": 2.58, "its Cl to the face's Mo": 2.41}, "its_most_stretched_bond": "Mo–Cl, by 16%", "bader_charge_of_the_bound_molecule_e": -1.8, "binding_energy_eV": {"r²SCAN+rVV10": -6.78, "rev-vdW-DF2": -6.31, "optB88-vdW": -6.23, "spread": "0.55 eV (8%)"}, "vibrations": "calculated", "desorption": {"log10_prefactor_per_second_at_400_C": 17.4, "log10_rate_constant_per_second": {"r²SCAN+rVV10": [-46.6, -32.3, -23.3], "rev-vdW-DF2": [-42.0, -28.8, -20.4], "optB88-vdW": [-41.3, -28.2, -19.9], "spread": [5.3, 4.1, 3.4]}}}, "fastest_reaction_by_r²SCAN+rVV10_at_400_C": {"equation": "MoCl₅ → MoCl₄* + Cl*", "doubts": ["Some of these results are doubtful; see the notes after them."], "sort": "scission of its Mo–Cl bond", "bader_charge_of_the_gas's_atoms_at_its_end_e": -2.19, "reaction_energy_eV": {"r²SCAN+rVV10": -7.56, "rev-vdW-DF2": -6.98, "optB88-vdW": -6.85, "spread": "0.71 eV (9%)"}, "vibrations": "calculated", "notes_on_the_results": {"doubts": ["No barrier was found on the path to its product, so its rate is an upper limit."]}}, "notes_on_the_results": {"doubts": ["The search for poses also met a reacted state (MoCl₅ → MoCl₃* + Cl* + Cl*) at about -7.7 eV in r²SCAN+rVV10, below the bound molecule and every product on the surface that is given. No path to it is given, so the molecule may be held more firmly than these values and rates suggest."]}}, "Si₃N₄": {"cell": "1.16 nm², 105 atoms before the gas, 1×1 k-points and 510 eV", "doubts": ["Some of these results are doubtful; see the notes after them."], "whole_molecule": {"held_by": "1 bond between its Mo and the face's N and 2 hydrogen bonds between its Cl and the face's H", "shortest_distances_Å": {"its Mo to the face's N": 1.88, "its Cl to the face's H": 2.08}, "its_most_stretched_bond": "Mo–Cl, by 10%", "bader_charge_of_the_bound_molecule_e": -0.68, "binding_energy_eV": {"r²SCAN+rVV10": -2.49, "rev-vdW-DF2": -2.27, "optB88-vdW": -2.47, "HSE06-D3(BJ)": -2.83, "spread": "0.56 eV (22%)"}, "vibrations": "calculated", "desorption": {"log10_prefactor_per_second_at_400_C": 18.3, "log10_rate_constant_per_second": {"r²SCAN+rVV10": [-4.3, 0.8, 3.9], "rev-vdW-DF2": [-2.2, 2.4, 5.2], "optB88-vdW": [-4.1, 0.9, 4.1], "HSE06-D3(BJ)": [-7.5, -1.8, 1.9], "spread": [5.3, 4.2, 3.3]}}}, "fastest_reaction_by_r²SCAN+rVV10_at_400_C": {"equation": "N–H* + MoCl₅ → N–MoCl₄* + HCl", "sort": "exchange of its Cl with the face's N–H", "lengths_at_its_top_Å": {"N–H, parting": 3.25, "Mo–Cl, parting": 3.53, "Mo–N, forming": 1.92}, "vibrations": "calculated", "log10_prefactor_per_second_at_400_C": 12.4, "notes_on_the_results": {"doubts": ["At its path's end the HCl has given its proton to another atom, so its desorption energy includes its forming again."]}}, "other_reactions": [{"equation": "MoCl₅ → MoCl₅*, with new covalent bonds", "r²SCAN+rVV10": {"reaction_energy_eV": -1.59}, "notes_on_the_results": {"doubts": ["At 400 °C its product mostly falls back."]}}], "notes_on_the_results": {"doubts": ["One of the face's protons moved to, or well towards, another atom under the bound molecule. The binding includes that, and no barrier to it was searched for."]}}}, "inhibitor_on_the_clean_surfaces": {"Mo(110)": {"cell": "1.12 nm², 64 atoms before the gas, 3×3 k-points and 510 eV", "whole_molecule": {"held_by": "3 bonds between its N and the face's Mo", "shortest_distances_Å": {"its N to the face's Mo": 2.36}, "its_most_stretched_bond": "Si–N, by 6%", "bader_charge_of_the_bound_molecule_e": -0.26, "binding_energy_eV": {"r²SCAN+rVV10": -1.74, "rev-vdW-DF2": -1.45, "optB88-vdW": -1.46, "spread": "0.29 eV (17%)"}, "vibrations": "calculated", "desorption": {"log10_prefactor_per_second_at_400_C": 21.4, "log10_rate_constant_per_second": {"r²SCAN+rVV10": [5.5, 9.1, 11.3], "rev-vdW-DF2": [8.3, 11.3, 13.1], "optB88-vdW": [8.3, 11.2, 13.1], "spread": [2.8, 2.2, 1.8]}}}, "fastest_reaction_by_r²SCAN+rVV10_at_400_C": {"equation": "SiMe(NMe₂)₃ → SiMe(NMe₂)₂* + NMe₂*", "doubts": ["Some of these results are doubtful; see the notes after them."], "sort": "scission of its Si–NMe₂ bond", "lengths_at_its_top_Å": {"Si–N, parting": 2.02}, "bader_charge_of_the_gas's_atoms_at_its_end_e": -1.03, "barrier_eV": {"r²SCAN+rVV10": 0.05, "rev-vdW-DF2": 0.02, "optB88-vdW": 0.08, "spread": "0.06 eV"}, "top_eV": {"r²SCAN+rVV10": -1.69, "rev-vdW-DF2": -1.43, "optB88-vdW": -1.38, "spread": "0.31 eV (18%)"}, "reaction_energy_eV": {"r²SCAN+rVV10": -3.5, "rev-vdW-DF2": -3.18, "optB88-vdW": -3.16, "spread": "0.34 eV (10%)"}, "vibrations": "calculated", "log10_prefactor_per_second_at_400_C": 12.8, "notes_on_the_results": {"doubts": ["Its reaction energy is that of a lower form of the product, to which no way was calculated."]}}, "log10_rate_of_the_fastest_reaction_per_site_per_second": {"r²SCAN+rVV10": [5.2, 5.2, 4.8], "rev-vdW-DF2": [5.2, 5.2], "optB88-vdW": [5.2, 5.2, 3.1]}, "other_reactions": [{"equation": "SiMe(NMe₂)₃ → C₇H₂₀N₃Si* + H*, by C–H scission", "doubts": ["Some of these results are doubtful; see the notes after them."], "r²SCAN+rVV10": {"top_eV": -1.32, "reaction_energy_eV": -2.69}, "notes_on_the_results": {"doubts": ["Its reaction energy is that of a lower form of the product, to which no way was calculated."]}}]}, "Si₃N₄": {"cell": "1.16 nm², 105 atoms before the gas, 1×1 k-points and 510 eV", "whole_molecule": {"held_by": "1 hydrogen bond between its N and the face's H", "shortest_distances_Å": {"its N to the face's H": 2.19}, "bader_charge_of_the_bound_molecule_e": 0.0, "binding_energy_eV": {"r²SCAN+rVV10": -0.81, "rev-vdW-DF2": -0.7, "optB88-vdW": -0.95, "HSE06-D3(BJ)": -0.88, "ωB97M-V": -0.88, "spread": "0.25 eV (31%)"}, "vibrations": "calculated", "desorption": {"log10_rate_constant_per_second": {"r²SCAN+rVV10": [11.7, "at once", "at once"], "rev-vdW-DF2": [12.8, "at once", "at once"], "optB88-vdW": [10.4, 12.1, 13.2], "HSE06-D3(BJ)": [11.0, 12.6, "at once"], "ωB97M-V": [11.0, 12.6, "at once"], "spread": [2.4, null, null]}}}, "fastest_reaction_by_r²SCAN+rVV10_at_400_C": {"equation": "N–H* + SiMe(NMe₂)₃ → N–SiMe(NMe₂)₂* + HNMe₂", "sort": "exchange of its NMe₂ with the face's N–H", "lengths_at_its_top_Å": {"N–H, parting": 1.76, "H–N, forming": 1.05, "Si–N, forming": 2.56}, "barrier_eV": {"r²SCAN+rVV10": 1.56, "rev-vdW-DF2": 1.48, "optB88-vdW": 1.51, "HSE06-D3(BJ)": 1.56, "ωB97M-V": 1.58, "spread": "0.10 eV (6%)"}, "top_eV": {"r²SCAN+rVV10": 0.75, "rev-vdW-DF2": 0.78, "optB88-vdW": 0.56, "HSE06-D3(BJ)": 0.68, "ωB97M-V": 0.7, "spread": "0.22 eV (29%)"}, "reaction_energy_with_the_by_product_in_the_gas_eV": {"r²SCAN+rVV10": -0.58, "rev-vdW-DF2": -0.49, "optB88-vdW": -0.66, "HSE06-D3(BJ)": -0.73, "ωB97M-V": -0.64, "spread": "0.24 eV (41%)"}, "desorption_barrier_of_the_by_product_eV": {"r²SCAN+rVV10": 0.48, "rev-vdW-DF2": 0.43, "optB88-vdW": 0.55, "HSE06-D3(BJ)": 0.49, "ωB97M-V": 0.5, "spread": "0.12 eV (25%)"}, "vibrations": "calculated", "log10_prefactor_per_second_at_400_C": 10.7}, "log10_rate_of_the_fastest_reaction_per_site_per_second": {"r²SCAN+rVV10": [-10.9, -9.0, -7.8], "rev-vdW-DF2": [-11.1, -9.2, -8.0], "optB88-vdW": [-9.0, -7.5, -6.6], "HSE06-D3(BJ)": [-10.2, -8.5, -7.4], "ωB97M-V": [-10.3, -8.6, -7.5], "spread": [2.1, 1.7]}}}, "inhibitor_layers": {"Mo(110)": {"form": "a layer of SiC₅H₁₅N₂ and C₂H₆N from SiMe(NMe₂)₃, held by Si–Mo and N–Mo bonds (SiMe(NMe₂)₃ → SiC₅H₁₅N₂* + C₂H₆N*)", "molecules_in_the_cell": 2, "molecules_per_nm2": 1.3, "height_Å": 4.7, "bonds_to_the_face_of_its_largest_fragment": {"Si–Mo": {"for_each_molecule": 1.0, "mean_Å": 2.52}, "N–Mo": {"for_each_molecule": 2.0, "mean_Å": 2.34}}, "share_of_the_face_hidden_from_above": 0.91, "widest_opening_from_above_Å": 1.2, "widest_opening_with_one_missing_Å": 7.1, "energy_of_adding_the_first_eV": {"r²SCAN+rVV10": -3.69, "rev-vdW-DF2": -3.41, "optB88-vdW": -3.37, "spread": "0.32 eV (9%)"}, "loss_by_heat": {"equation": "C₅H₁₅N₂Si* → CH₃* + C₄H₁₂N₂Si*", "doubts": ["Some of these results are doubtful; see the notes after them."], "top_eV": {"r²SCAN+rVV10": 0.88, "rev-vdW-DF2": 0.82, "optB88-vdW": 0.9, "spread": "0.08 eV (9%)"}, "reaction_energy_eV": {"r²SCAN+rVV10": 0.32, "rev-vdW-DF2": 0.31, "optB88-vdW": 0.41, "spread": "0.10 eV (31%)"}, "vibrations": "calculated and estimated", "log10_rate_of_crossing_its_top_per_molecule_per_second": {"r²SCAN+rVV10": [4.9, 6.6, 7.7], "rev-vdW-DF2": [5.4, 7.0, 8.0], "optB88-vdW": [4.7, 6.4, 7.6], "spread": [0.7, 0.6, 0.4]}, "notes_on_the_results": {"doubts": ["By r²SCAN+rVV10 at 400 °C its product mostly falls back, so its rate of crossing is an upper limit on its decomposing by this path.", "A stretch of its way has no located saddle, and a higher one may lie there.", "In C₅H₁₅N₂Si* → CH₃* + C₄H₁₂N₂Si* nothing was followed to the gas. Its products lie where the path ended, which may be far above their lowest places. So the molecule may decompose nearly as fast as it crosses that top.", "Its molecules also rest on the face by a fully bonded N, O or S. Scissions at that atom weren't searched, so the layer may go far sooner than this."]}}}, "Si₃N₄": {"no_layer": "No layer was built, since by r²SCAN+rVV10 the whole molecule leaves within a second even at 100 °C, and no reaction that was found would leave a lasting product within an hour at 1 kPa and up to 400 °C."}}, "precursor_on_a_full_layer": {"Mo(110)": {"note": "These take the layer as given, though r²SCAN+rVV10 doesn't show it to stay at 250 or 400 or 550 °C.", "cell": "1.54 nm², with 152 atoms in the slab and its layer, 2×2 k-points and a cutoff of 510 eV", "doubts": ["Some of these results are doubtful; see the notes after them."], "not_searched": ["No further reaction was searched, since in the learned potential the precursor reacts freely with the face itself."], "whole_molecule": {"held_by": "the charge that it has traded with the surface, with no bond or hydrogen bond, going by distances", "shortest_distances_Å": {"its Mo to an inhibitor's H": 2.94}, "height_of_its_Mo_above_the_undisturbed_layer's_highest_heavy_atom_Å": 2.6, "bader_charge_of_the_bound_molecule_e": -0.9, "binding_energy_eV": {"r²SCAN+rVV10": -2.36, "rev-vdW-DF2": -1.85, "optB88-vdW": -2.11, "spread": "0.51 eV (22%)"}, "vibrations": "estimated", "desorption": {"log10_prefactor_per_second_at_400_C": 16.8, "log10_rate_constant_per_second": {"r²SCAN+rVV10": [-4.5, 0.3, 3.3], "rev-vdW-DF2": [0.4, 4.1, 6.4], "optB88-vdW": [-2.1, 2.1, 4.8], "spread": [4.9, 3.8, 3.1]}}}, "fastest_reaction_by_r²SCAN+rVV10_at_400_C": {"equation": "MoCl₅ → MoCl₄* + Cl*", "doubts": ["Some of these results are doubtful; see the notes after them."], "sort": "scission of its Mo–Cl bond", "reaction_energy_eV": {"r²SCAN+rVV10": -3.05, "rev-vdW-DF2": -2.38, "optB88-vdW": -2.29, "spread": "0.76 eV (25%)"}, "vibrations": "from the clean face and estimated", "notes_on_the_results": {"doubts": ["No barrier was found on the path to its product, so its rate is an upper limit.", "That nothing hinders its way from the gas is the learned potential's finding alone.", "The search moved inhibitors by up to 1.9 Å across the face, and the energies include that. No barrier to those moves was calculated, so the layer may block more than this shows."]}}, "log10_rate_of_the_fastest_reaction_per_site_per_second": {"r²SCAN+rVV10": [4.1, 4.1, 3.6], "rev-vdW-DF2": [4.1, 2.8, -0.3], "optB88-vdW": [4.1, 2.1, -0.8], "spread": [0.0, 2.0, 4.4]}, "notes_on_the_results": {"doubts": ["The bound precursor is partly or wholly an ion, with no bond to the face or the layer. Such ions repel, so this binding holds only for about one to a cell, and doesn't show that they would fill the sites. No hybrid checked that transfer of charge, which semilocal functionals tend to overstate."]}}}, "precursor_on_a_layer_with_one_molecule_missing": {"Mo(110)": {"note": "These take the layer as given, though r²SCAN+rVV10 doesn't show it to stay at 250 or 400 or 550 °C.", "cell": "1.54 nm², with 120 atoms in the slab and its layer, 2×2 k-points and a cutoff of 510 eV", "not_searched": ["No further reaction was searched, since in the learned potential the precursor reacts freely with the face itself."], "whole_molecule": {"held_by": "bonding of its Mo to the face's Mo and bonding of its Cl to the face's Mo", "shortest_distances_Å": {"its Mo to the face's Mo": 2.6}, "bader_charge_of_the_bound_molecule_e": -2.06, "binding_energy_eV": {"r²SCAN+rVV10": -7.22, "rev-vdW-DF2": -6.71, "optB88-vdW": -6.67, "spread": "0.55 eV (8%)"}, "vibrations": "estimated", "desorption": {"log10_prefactor_per_second_at_400_C": 18.1, "log10_rate_constant_per_second": {"r²SCAN+rVV10": [-50.2, -34.9, -25.3], "rev-vdW-DF2": [-45.3, -31.2, -22.2], "optB88-vdW": [-44.9, -30.8, -22.0], "spread": [5.3, 4.1, 3.3]}}}, "fastest_reaction_by_r²SCAN+rVV10_at_400_C": {"equation": "MoCl₅ → MoCl₄* + Cl*, where the product has changes beyond this equation (1 more Cl parted from the Mo)", "doubts": ["Some of these results are doubtful; see the notes after them."], "sort": "scission of its Mo–Cl bond", "reaction_energy_eV": {"r²SCAN+rVV10": -8.0, "rev-vdW-DF2": -7.46, "optB88-vdW": -7.39, "spread": "0.61 eV (8%)"}, "vibrations": "from the clean face and estimated", "notes_on_the_results": {"doubts": ["No barrier was found on the path to its product, so its rate is an upper limit.", "That nothing hinders its way from the gas is the learned potential's finding alone.", "Other bonds changed too, or an inhibitor was pushed up, and the energies include that."]}}, "log10_rate_of_the_fastest_reaction_per_site_per_second": {"r²SCAN+rVV10": [4.1, 4.1, 4.0], "rev-vdW-DF2": [4.1, 4.1, 4.0], "optB88-vdW": [4.1, 4.1, 4.0], "spread": [0.0, 0.0, 0.0]}, "other_reactions": [{"equation": "MoCl₅ → its products* (Mo–Cl parted)", "doubts": ["Some of these results are doubtful; see the notes after them."], "r²SCAN+rVV10": {"reaction_energy_eV": -7.8}, "notes_on_the_results": {"doubts": ["No barrier was found.", "That nothing hinders its way from the gas is the learned potential's finding alone."]}}]}}, "comparison": {"about": "These are calculated steps on ideal slabs, and no forecast of whether or where a film grows, even where the methods agree. A rule that we built on such steps called 22 of 50 published cases of selective deposition rightly (44%), where always saying “no selectivity” gets 25. What follows comes from the same states as the rates above. The precursor's uptake is how often an empty site gains it for at least a second. Where the bound molecule stays that long, every collision is assumed to count, less any that a calculated saddle before that state turns back. Otherwise it's the collisions times the chance of its likeliest reaction that leaves its central atom there. It has a range where a product can fall back or carry that atom off, or where the whole molecule, if it ignored its neighbours, would fill most sites but leaves within a second, as the further step that uses that state up takes a second or no time. Where r²SCAN+rVV10 has a by-product leave within that second, its calculated exit is the further step, and gives no range. By our own criterion the inhibitor stays where a lone molecule takes the layer's form within 100 s at 100 Pa, and then can't return to the gas within a second. A form that loses an H to a metal, or an acidic one to a bare metallic nitride's N or a metal's adsorbed O (whose hop to the metal is assumed), stays instead unless it's over 0.2 eV uphill in free energy, with that H adsorbed or gone as H₂ at 0.1 Pa, and always where we lack the H's energy. The layer is then taken to be complete, unless heat removes one of its molecules, or takes one over the top of a scission on a metal (other than a β hydrogen's), within a second, which may only thin it, and the precursor then has no rate. Nor has it where a form that wouldn't last crosses such a top, or loses one of two fragments other than H, sooner than it returns to the gas. Otherwise, where no form stays the surface is taken to be clean, though a few molecules may still break there, and where only another form does, whose layer wasn't calculated, the precursor has no rate. A layer is full by our own cut-off on what a further molecule gains, and a missing molecule's site is as it was before the inhibitor came. Further bonds, cross-links and reactions of a molecule's leftover ligands are left out, and only a few sorts of loss were searched. A form that has given off a by-product is assumed not to return, though on a hydroxylated oxide it might, by taking a neighbouring OH's proton.", "the_inhibitor's_fate": {"Mo(110)": {"note": "These leave out a possible way of decomposing, which wasn't searched.", "r²SCAN+rVV10": ["thins or decomposes", "thins or decomposes", "thins or decomposes"], "rev-vdW-DF2": ["thins or decomposes", "thins or decomposes", "stays in another form"], "optB88-vdW": ["thins or decomposes", "thins or decomposes", "stays in another form"]}, "Si₃N₄": {"r²SCAN+rVV10": ["reacts too slowly to stay", "reacts too slowly to stay", "reacts too slowly to stay"], "rev-vdW-DF2": ["reacts too slowly to stay", "reacts too slowly to stay", "reacts too slowly to stay"], "optB88-vdW": ["reacts too slowly to stay", "reacts too slowly to stay", "reacts too slowly to stay"], "HSE06-D3(BJ)": ["reacts too slowly to stay", "reacts too slowly to stay", "reacts too slowly to stay"], "ωB97M-V": ["reacts too slowly to stay", "reacts too slowly to stay", "reacts too slowly to stay"]}}, "log10_of_the_precursor's_uptake_on_Mo(110)_over_that_on_Si₃N₄": {"without the inhibitor": {"r²SCAN+rVV10": [0.0, 0.1, 0.5], "rev-vdW-DF2": [0.0, 0.5, "0.4 to 1.4"], "optB88-vdW": [0.0, 0.0]}}, "at_400_C": {"the inhibitor": "By r²SCAN+rVV10, on Mo(110) the inhibitor thins or decomposes, and on Si₃N₄ it reacts too slowly to stay. On Mo(110) heat breaks up a better-held molecule of the layer in very roughly 10^-7 s (C₅H₁₅N₂Si* → CH₃* + C₄H₁₂N₂Si*, +0.3 eV), though its fragments may rejoin. What that leaves can differ from the calculated gap.", "without the inhibitor": "By r²SCAN+rVV10, on Mo(110) the precursor binds by 6.8 eV and stays, and is assumed to be taken up at every collision, which is an upper limit, as any barrier on its way in is left out. On Si₃N₄ the precursor is taken up by reacting (N–H* + MoCl₅ → N–MoCl₄* + HCl), at about 10^4 s⁻¹. On Si₃N₄ that uptake is an empty site's, but most sites hold the whole molecule, and so react at about 10^2 s⁻¹. Its calculated uptake is within tenfold on the two by all 3 methods. It's over 1 s⁻¹ on both by all 3 methods."}}, "run_times": {"about": "Measured hours of all the calculations that this pair draws on, most of which other records share. A card is a GPU.", "programs": ["dft", "dft", "PET-MAD-S 1.6.0", "simple-dftd3 1.7"], "r²SCAN+rVV10": {"core_hours": 1087.95}, "rev-vdW-DF2": {"core_hours": 94.87}, "optB88-vdW": {"core_hours": 77.11}, "HSE06-D3(BJ)": {"core_hours": 4.73, "card_hours": 0.06}, "ωB97M-V": {"core_hours": 17.94, "card_hours": 0.01}, "searches, and other runs": {"core_hours": 239.59, "card_hours": 0.12}}}